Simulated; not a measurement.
{"property": "binding of a point defect to a dislocation", "host": "ZnSe", "host_structure": "zinc-blende", "dislocation": "perfect screw dislocation", "burgers_vector": "1/2⟨110⟩, 4.01 Å long", "line": "⟨110⟩", "form": "another bonding, which relaxed from the start 'glide set, reconstructed with a double period'", "defect": "interstitial Li", "series": ["Interstitials at the perfect screw dislocation (glide set) in ZnSe, by defect", "Interstitial Li at the dislocations of ZnSe, by dislocation"], "definition": "The defect's energy in the perfect crystal less that at its best place found at the core, each over the same cell without it, so that a positive value means attraction. The defect is defined by the atoms added and removed, and may take any shape. The main value has the Fermi level at the middle of each method's own gap, and on each side the charge that HSE06 makes stable there, among those found. The cores' own bands keep their filling.", "cell": "A periodic cell of 576 atoms, 16.0 Å long along the line, has two straight dislocations of opposite sign. Each lies 20 Å from the nearest other, and the cell was strained to cancel its mean stress, except along the line. They were begun undissociated, and the cell is too small for widely split partials. One dislocation takes the defect.", "method": "Plane-wave PAW DFT in our DFT code, at 0 K, with no vibrations or spin–orbit coupling. Every run has a cutoff of 330 eV (the middle of its fade, and below the program's default for many elements), with our DFT code's larger frozen core for Se, and Gaussian smearing of 0.01 eV. r²SCAN relaxed the structures, at its own lattice. The values in HSE06 and a dielectric-dependent r²SCAN hybrid (15.6% exact exchange, which is 1/ε∞ in r²SCAN) are single points on those. Each supercell's energy follows our DFT code's search for lower electronic states, magnetic ones included. The reference is a perfect supercell of 576 atoms with the same length along the line. Forces are under 0.02 eV/Å, at the k-point (¼, ¼, ¼). Charged cells have Kumagai and Oba's correction, with r²SCAN's static permittivity (a mean of 9.5), and the two cells are aligned by the potential at the atoms farthest from the cores. A charge counts only where our own test finds its carriers bound to the defect, and not spread through the cell or along a core. A carrier that only a hybrid's own relaxation would trap is missed.", "search": "At the core the learned potential PET-MAD made 96 relaxations, from unlike hollows and other places and from random leaps. At each charge of the main search another learned potential relaxed 76 starts. In 248 more in all, the interstitial had changed places with a near atom. DFT relaxed 34 structures: the lowest of those, and at other charges its own lowest and some with a bond opened. The perfect crystal was searched likewise, with 6 in DFT.", "known_errors": "This kind of calculation missed its small check against measurements. In Si, r²SCAN binds neutral O 44% and neutral B 90% more strongly than measured, and neutral Au 53% more weakly, though measurements average over sites. A weaker check of sites, mostly against images of nitride alloys, passed with 9 of 10: in eight cases in GaN, AlN and diamond (four from one experiment) r²SCAN puts the solute on the observed side of the core, as its size alone would, and in GaN it picks the dislocation that gathers more Al, but not the one that gathers more Mg. Binding energies in other hosts, and the charge levels, are unchecked. In 15 repeats, a cell with 1.8 times the atoms changed r²SCAN's binding by 0.025 eV (3%) on average, and by up to 0.08 eV (20%) for a charged dopant in GaAs. In 5, a longer line changed it by 0.016 eV (1%) on average. In 29 random cases, two searches from different seeds, one twice as wide and neither with exchanges of atoms, gave main values within 0.05 eV in 25. For a vacancy and an interstitial in SiC they differed by 0.6 and 0.7 eV (19 and 66%). In 6 cases the energy at some charge differed by over 0.1 eV, so the other charges and the levels are less sure. On 67 bindings in 14 semiconductors, r²SCAN in VASP differed by 0.024 eV (2%) on average, and at most by 0.18 eV (43%), for Cu in InP. That leaves out five in which VASP ended in another spin state, and those in which it gave no value. In 58 tests of r²SCAN, PBEsol and RPBE on small cells, these settings gave forces within 0.5% of those at 600 eV with the default cores.", "doubts": ["Some of these results are doubtful; see the notes after them."], "charge": {"at_the_core": 1, "in_the_perfect_crystal": 1}, "binding_energy_eV": {"r²SCAN": 0.46, "HSE06": 0.42, "dielectric-dependent r²SCAN hybrid": 0.48}, "agreement": "All find attraction. They span 0.06 eV, or 13% of their mean size.", "by_charge": {"+3": {"r²SCAN at the core": "4 Se + 3 Zn at 2.49–3.09 Å, 0.0 μB, and metastable, as freeing carriers to a band gains 0.08 eV", "r²SCAN in the perfect crystal": "leaves holes in a band"}, "+2": {"r²SCAN at the core": "4 Se + 2 Zn at 2.46–2.84 Å, 1.0 μB", "r²SCAN in the perfect crystal": "not calculated"}, "+1": {"r²SCAN at the core": "4 Se + 2 Zn at 2.38–2.86 Å, 0.0 μB", "r²SCAN in the perfect crystal": "4 Se + 6 Zn at 2.47–2.93 Å, 0.0 μB", "binding_eV": {"r²SCAN": 0.46, "HSE06": 0.42}}, "0": {"r²SCAN at the core": "4 Se + 1 Zn at 2.49–2.96 Å, 1.0 μB", "r²SCAN in the perfect crystal": "leaves electrons in a band"}, "−1": {"r²SCAN at the core": "4 Se + 1 Zn at 2.48–2.92 Å, 0.0 μB", "r²SCAN in the perfect crystal": "leaves electrons in a band"}, "−3": {"r²SCAN at the core": "leaves electrons in a band", "r²SCAN in the perfect crystal": "not calculated"}}, "charge_levels": {"about": "Transitions between the charges that count, in eV above the perfect crystal's valence edge, so with no shallow, hydrogen-like ones. HSE06 has only the charges that r²SCAN makes stable, or nearly so, in or near its gap, at the core or in the crystal. The core's are given only within the window in which the clean core stays neutral, as judged by the clean array's bands and by opening or forming a bond to trap two carriers, with like trials of one. Here it's narrowed by a deeper trap, which separate runs found by relaxing a guest's charged form without the guest.", "r²SCAN": {"crystal's_gap": 1.88, "in_the_perfect_crystal": "none found", "window": [0.12, 1.77], "at_the_core": {"+2/+1": 0.2, "+1/−1": 1.62}, "binding_eV_with_the_Fermi_level_at_the_window's_ends": [0.54, 0.77]}, "HSE06": {"crystal's_gap": 2.42, "in_the_perfect_crystal": "none found", "window": [0.4, 2.31], "at_the_core": {"+3/+2": 0.45, "+2/+1": 0.47, "+1/−1": 2.1}, "binding_eV_with_the_Fermi_level_at_the_window's_ends": [0.54, 0.84]}}, "by_place": {"about": "r²SCAN's binding at each unlike place that it relaxed, with the charge +1 there and in the perfect crystal.", "columns": ["x from the core's middle (Å)", "y", "the clean site's volume (% over the crystal's)", "nearest atoms", "binding (eV)"], "rows": [[5.0, -1.4, -1.1, "4 Se + 2 Zn at 2.38–2.86 Å", 0.46], [5.0, -1.4, -1.1, "4 Se + 2 Zn at 2.38–2.84 Å", 0.44], [4.3, 0.6, -0.3, "4 Se + 4 Zn at 2.46–3.05 Å", 0.41], [2.8, 0.9, 2.0, "4 Se + 2 Zn at 2.40–2.94 Å", 0.4], [1.5, -1.5, 2.6, "4 Se + 3 Zn at 2.36–2.91 Å", 0.34], [-0.3, -1.8, 5.6, "4 Se + 3 Zn at 2.46–2.94 Å", 0.28], [-1.6, 0.3, 5.4, "4 Se + 2 Zn at 2.52–3.07 Å", 0.19]]}, "structures_in_r²SCAN": {"about": "Of the main states. Atoms are given in Å from the guest, with z along the line, and at the core y normal to {111}. The crystal's nearest neighbours are 2.45 Å apart. An interstitial's clean site is the six nearest atoms of the clean cell. A Löwdin charge depends on its basis, and suits only a comparison of the two places.", "clean_core": {"period_ang": 4.01, "in_8.01_ang_of_line": {"rings_of_3_4_5_or_7_atoms": {}, "atoms_without_their_four_usual_neighbours": {"Se bonded to 3 Zn": 2, "Zn bonded to 3 Se": 2}}, "shortest_and_longest_bonds_ang": {"Zn–Se": [2.31, 2.59]}, "least_and_greatest_bond_angle_deg": [86, 135]}, "at_the_core": {"ang_from_the_core's_middle": 5.1, "clean_site's_Voronoi_volume_percent_over_the_crystal's": -1.1, "electron's_potential_energy_at_the_clean_site_over_the_far_atoms'_eV": 0.16, "nearest_atoms": "4 Se + 2 Zn at 2.38–2.86 Å", "host_atoms_that_moved_over_0.3_bonds": 3, "Lowdin_charge_e": 0.59, "moment_added_to_the_cell_muB": 0.0, "charge_correction_eV": 0.07, "atoms": ["Li 0.00 0.00 0.00", "Se -0.80 0.57 -2.17", "Se -0.88 0.50 2.20", "Se 2.48 0.70 0.15", "Se 0.27 -2.61 -0.33", "Zn -0.91 -1.91 1.75", "Zn 1.39 1.58 -1.94", "Zn 1.32 1.52 2.26", "Zn 2.59 -1.78 -0.13", "Zn -0.86 -1.81 -2.47", "Zn -2.78 1.58 1.22", "Se -4.07 0.76 -0.70", "Se 1.14 3.95 -1.26", "Se -3.23 -2.59 1.31", "Zn -2.88 1.56 -2.85"]}, "in_the_perfect_crystal": {"nearest_atoms": "4 Se + 6 Zn at 2.47–2.93 Å", "host_atoms_that_moved_over_0.3_bonds": 0, "Lowdin_charge_e": 0.6, "moment_added_to_the_cell_muB": 0.0, "charge_correction_eV": 0.08, "atoms": ["Li 0.00 0.00 0.00", "Se 0.00 -2.47 0.00", "Se -1.17 0.83 -2.02", "Se 2.33 0.82 0.00", "Se -1.17 0.83 2.02", "Zn 1.19 1.69 -2.06", "Zn -1.20 -1.69 -2.07", "Zn 2.39 -1.69 0.00", "Zn 1.19 1.69 2.07", "Zn -1.20 -1.69 2.07", "Zn -2.39 1.69 0.00"]}}, "notes_on_the_results": {"doubts": ["Atoms over two bonds from the defect moved by up to 1.1 Å, so the core has shifted or been rebuilt, and the value holds for one defect in each 16 Å of line."]}, "run_times": ["r²SCAN relaxation of the host alone in the dipole's cell, with a search for lower electronic states, in our DFT code (576 atoms): 44 s on one H100.", "a search of a defect's sites and shapes, with the learned potential PET-MAD, 2 runs (576 atoms): 360 to 492 s each on 16 vCPUs (AMD EPYC 9755, Intel Xeon).", "r²SCAN relaxation of the defect in the dipole's cell, with a search for lower electronic states, in our DFT code, 34 runs (577 atoms): 46 to 377 s each on one H100.", "relaxations with a learned potential, and not DFT, 15 runs (577 atoms): 4 to 26 s each on one shared H100.", "r²SCAN relaxation of the host after the guest has left, in the dipole's cell, with a search for lower electronic states, in our DFT code, 9 runs (576 atoms): 49 to 64 s each on one H100.", "HSE06 single point of the defect in the dipole's cell, with a search for lower electronic states, in our DFT code, 4 runs (577 atoms): 98 to 100 s each on one H100.", "HSE06 single point of the host alone in the dipole's cell, with a search for lower electronic states, in our DFT code (576 atoms): 98 s on one H100.", "r²SCAN relaxation of carriers that the clean core traps, in the dipole's cell, with a search for lower electronic states, in our DFT code, 8 runs (576 atoms): 47 to 140 s each on one H100.", "dielectric-dependent r²SCAN hybrid single point of the defect in the dipole's cell, with a search for lower electronic states, in our DFT code (577 atoms): 131 s on one H100.", "dielectric-dependent r²SCAN hybrid single point of the host alone in the dipole's cell, with a search for lower electronic states, in our DFT code (576 atoms): 144 s on one H100.", "r²SCAN relaxation of the host alone in the perfect supercell, with a search for lower electronic states, in our DFT code (576 atoms): 46 s on one H100.", "r²SCAN relaxation of the defect in the perfect supercell, with a search for lower electronic states, in our DFT code, 6 runs (577 atoms): 44 to 54 s each on one H100.", "HSE06 single point of the defect in the perfect supercell, with a search for lower electronic states, in our DFT code (577 atoms): 101 s on one H100.", "HSE06 single point of the host alone in the perfect supercell, with a search for lower electronic states, in our DFT code (576 atoms): 96 s on one H100.", "dielectric-dependent r²SCAN hybrid single point of the defect in the perfect supercell, with a search for lower electronic states, in our DFT code (577 atoms): 135 s on one H100.", "dielectric-dependent r²SCAN hybrid single point of the host alone in the perfect supercell, with a search for lower electronic states, in our DFT code (576 atoms): 143 s on one H100."]}